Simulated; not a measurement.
{"formula": "CsK2CrF6", "space_group": "P2_1/c", "property": "magnetic ground state among collinear orders", "method": {"name": "r²SCAN+U (U = 1 eV on Cr)", "program": "dft", "known_error": "On oxides and halides with a U in our tests, it told rightly whether a magnet has a net moment or is an antiferromagnet in 158 of 184, missed measured ordered moments by 0.3 μB on average, and gave an order to 10 of 11 that really have none. Its competing phases and elements may have used any of our builds. Put on one zero, their energies agreed within 0.13 meV per atom in nine of ten, but about one magnetic run in fifty ended in another state."}, "notes": ["The moments are spins alone, and a site's is that within a sphere whose radius is about 0.4 of its atom's shortest bond.", "In our tests on five chlorides and bromides, the gap in r²SCAN with a U was up to 1.5 eV too narrow. We have tested no fluoride, whose gap may be several eV too narrow."], "caution": "Some of these results are doubtful; see the notes after them.", "structure": {"cell": {"a": 6.171, "b": 6.755, "c": 10.556, "beta": 124.49}, "sites": [["Cs", "2a", 0, 0, 0], ["K", "4e", 0.2199, 0.025, 0.7277], ["Cr", "2d", 0.5, 0, 0.5], ["F", "4e", 0.2213, 0.1483, 0.4841], ["F", "4e", 0.2462, 0.7041, 0.8761], ["F", "4e", 0.4376, 0.1271, 0.3188]], "relaxed_in": "r²SCAN+U (U = 1 eV on Cr)", "starting_structure": "a calculated one from the Alexandria database"}, "values": {"magnetic_order": "ferromagnetic", "kind_of_order_is_decided_in_this_method": false, "net_moment_μB_per_formula_unit": 3.0, "magnetisation_T": 0.19, "site_moments_μB": {"Cr": 2.41}}, "ground_state": {"method": "r²SCAN+U", "program": "dft", "energy_above_hull_meV_per_atom": 48}, "notes_on_the_results": {"notes": ["The lowest orders that were compared lie within 1 meV per magnetic atom of each other, so in this method the crystal would order only below about 10 K, if at all, unless other pairs of spins couple more strongly.", "The magnetic order is undecided, since the lowest states are too close to rank with confidence. One of them has opposed spins and no net moment, and the values are for another.", "This is the lowest state found from nine collinear starts. With the full k-points, and relaxed only where that promised a gain, the best other state, in which the share of Cr–Cr pairs that are opposed is all at 6.17 Å, half at 6.27 Å and none at 6.76 Å, lies within 0.1 meV per Cr of it."]}}